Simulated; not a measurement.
{"formula": "Pt4Sb", "space_group": "Imma", "property": "Bader charges", "method": {"name": "r²SCAN, with Bader's analysis of the density", "program": "our DFT code", "known_error": "In our tests on over 100 crystals, our DFT code's and VASP's mean charges of an element differed by 0.01 e in the median, and by about 0.3 e at most, in perchlorates, where our DFT code's match a calculation with all the electrons."}, "notes": ["Sites are numbered by element in the order of the structure's list, and are given only where an element's atoms differ by 0.05 e or more.", "A Bader charge is not an oxidation state: in a salt it's usually smaller, and in an alloy it also counts how the atoms share the space.", "Our own script averages the atoms' charges, and gives any maximum of the density on a bond between two like atoms of a non-metal or metalloid to those atoms.", "Electrons between the atoms, as in an electride, count as an atom's unless the density has a maximum there.", "The values leave out spin–orbit coupling."], "structure": {"cell": {"a": 3.814, "b": 5.602, "c": 15.732}, "sites": [["Pt", "4a", 0, 0, 0], ["Pt", "4e", 0, 0.25, 0.406], ["Pt", "8h", 0, 0.0117, 0.1897], ["Sb", "4e", 0, 0.25, 0.6086]], "relaxed_in": "r²SCAN", "starting_structure": "a calculated one from the Alexandria database"}, "values": {"mean_charges_e": {"Pt": -0.27, "Sb": 1.08}, "charges_of_unlike_sites_e": {"Pt1": -0.32, "Pt2": -0.22, "Pt3": -0.27}, "mean_basin_volumes_Å3": {"Pt": 17.2, "Sb": 15.2}}, "ground_state": {"method": "r²SCAN", "program": "our DFT code", "energy_above_hull_meV_per_atom": 114, "magnetic_order": "none"}, "run_times": {"this_property": ["Our DFT code, r²SCAN single point with Bader charges (10 atoms, 560 k-points): 42 s on 4 vCPUs (Intel Xeon)."]}}